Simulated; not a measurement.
{"formula": "GdZnTl", "space_group": "P6_3/mmc", "property": "surface energy and work function", "of": {"face": "(1 0 -1 2)", "termination": "ZnTl, with 2 Gd at 0.45 Å beneath it as cut"}, "method": {"name": "r²SCAN on a slab", "program": "dft", "known_error": "In our r²SCAN tests on four faces of Fe and Ni, work functions were 0.25 to 1.0 eV too low, and Fe's mean surface energy matched measurement; other magnets' are untested."}, "notes": ["The slab was started in the crystal's magnetic order, and no other was tried at the face.", "The surface stress is rough: in our test on one face of a metal, it went from 0.8 to 1.9 N/m with the mesh and the thickness.", "The moments are sizes, for each element's outermost atoms, however deep those lie. Each is within a sphere whose radius is about 0.4 of its atom's shortest bond, so a change in that bond at the face changes the value by that alone.", "The cut breaks 11.7 Gd–Tl (3.27 Å), 11.7 Gd–Zn (3.27 Å), 3.9 Gd–Gd (3.64 Å) and 3.9 Zn–Tl (2.72 Å) bonds per nm², for the two new faces together.", "The slab is bare and stoichiometric. A learned potential (PET-OMat, with Tb for Gd) chose its cut and starting positions, from which r²SCAN relaxed it, with its middle held. A reconstruction may have been missed, and no other thickness was tried.", "The values leave out spin–orbit coupling.", "The remaining notes are on the crystal's structure and ground state.", "A real form can lie above another if it is made at high pressure or temperature. DFT can also misrank two forms, as r²SCAN puts rutile above anatase, and hcp Co above bcc.", "r²SCAN can choose the wrong magnetic order in a metal."], "caution": "Some of these results are doubtful; see the notes after them.", "values": {"surface_energy_J_per_m2": 0.91, "work_function_eV": 3.64, "tensile_surface_stress_averaged_over_directions_N_per_m": 0.6, "outer_atoms_move_out_from_slab_middle_A": {"Tl": -0.06, "Zn": -0.34}, "moment_within_spheres_of_topmost_atoms_μB": {"Gd": 7.2}, "their_moment_within_spheres_in_the_crystal_μB": {"Gd": 7.27}}, "structure": {"cell": {"a": 4.704, "c": 7.272}, "sites": [["Gd", "2a", 0, 0, 0], ["Zn", "2c", "1/3", "2/3", 0.25], ["Tl", "2d", "1/3", "2/3", 0.75]], "relaxed_in": "r²SCAN", "starting_structure": "a calculated one from the Materials Project", "slab": {"atoms": 24, "thickness_A": 10.9, "surface_cell": {"a": 4.7, "b": 10.92, "gamma": 90.0}}}, "ground_state": {"method": "r²SCAN", "program": "dft", "energy_above_hull_meV_per_atom": 40, "magnetic_order": "ferromagnetic", "kind_of_order_is_decided_in_this_method": false}, "notes_on_the_results": {"notes": ["Relaxed in a learned potential, the crystal itself gains a little by distorting, which may have lowered this surface energy by up to 0.07 J/m².", "The remaining notes are on the crystal's structure and ground state.", "The crystal lies 40 meV per atom above another structure of this formula, one from OQMD in space group P6_3mc.", "The magnetic order is undecided, since the lowest states are too close to rank with confidence."]}, "run_times": {"this_property": ["The learned potential PET-OMat, first guess at the structure, which DFT may not use (6 atoms): 12 s on 4 vCPUs (AMD EPYC).", "The learned potential PET-OMat, screening and relaxations of candidate slabs, 3 runs (at most 96 atoms): from 53 s (1 face) to 3.8 min (13 faces) on 16 vCPUs (AMD EPYC), summing to 5.6 min.", "r²SCAN relaxation in a fixed cell, 5 runs (spin-polarised, cell with vacuum): from 41 s (18 atoms, 40 k-points, 4 steps) to 6.5 min (36 atoms, 20 k-points, 7 steps) on 16 vCPUs (AMD EPYC), summing to 14 min.", "r²SCAN single point, 7 runs (spin-polarised): from 47 s (18 atoms, 96 k-points, cell with vacuum) to 7.5 min (36 atoms, 42 k-points, cell with vacuum) on 16 vCPUs (AMD EPYC), summing to 20 min.", "r²SCAN single point, 2 runs (6 atoms, spin-polarised): 1.7 min (1,440 k-points) and 1.9 min (1,536 k-points) on 4 vCPUs (AMD EPYC).", "Together these used 11 vCPU-hours.", "These runs were for 5 cuts of its faces together."]}}